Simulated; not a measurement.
{"series": "Core levels after adsorption of Hf(OiPr)4 on hydroxylated crystalline oxides", "what_changes": "the oxide", "about": "These values are gathered from the members' own records, and the series may have further members that aren't given here. A pair of members is compared in the methods that have both. The methods disagree on it if two put it in opposite orders, each by more than any stated margin, and it's otherwise too close to tell if one is within that margin. Signs are counted likewise. A percentage is null where the mean size is within the margin. Agreement between methods doesn't show that they're right.", "quantities": [{"quantity": "Hf 4f7/2 binding energy from the clean face's vacuum level, in eV", "methods_and_checks": ["Plane-wave PAW DFT in VASP 6.6.1, as the difference of total energies with and without a core hole, corrected on a surface for the hole's periodic images. Each functional takes the same structure, which r²SCAN+rVV10 in our DFT code relaxed, mostly from a learned potential's proposal. Each element's binding energies are tied to one measured line, so the functionals' agreement on their size shows little, and it's their changes between members that test them. The runs have a frozen core, and on our test molecules r²SCAN's 2p shifts of Al, Si, P and S were on average 6 to 7% larger than all-electron PySCF's, by up to 0.6 eV, and some metals' were off by as large a share or more. A small shift whose initial- and final-state parts nearly cancel can be off by a larger one. A member with unlike atoms of an element gives the sort that its note names. Unless the quantity names an element, that atom can be of another element from one member to the next, as the one that binds comes first. Outside metals each face has its own zero, its vacuum level, so a change of binding energy between faces includes that of their potentials, and spectra wouldn't show it as it stands. Members can differ in their site and coverage, and their own records have the known errors."], "members": [{"member": "hydroxylated α-Al₂O₃(0001), with 15.3 bridging OH per nm²", "note": "4f7/2 of Hf in Hf(OiPr)4, bonded to 4 O, and to O of the surface; its sort is unchecked against measurements", "r²SCAN": 20.73, "HSE06": 20.75, "PBEsol": 20.41}, {"member": "α-cristobalite SiO₂(101) with 4.9 single silanols per nm²", "note": "4f7/2 of Hf in Hf(OiPr)4, bonded to 4 O, and to O of the surface; its sort is unchecked against measurements", "r²SCAN": 21.31, "HSE06": 21.34, "PBEsol": 20.98}, {"member": "hydroxylated monoclinic HfO₂(-111), with 2.3 terminal OH and 2.3 bridging OH per nm²", "note": "4f7/2 of Hf in Hf(OiPr)4, bonded to 4 O, and to 2 O of the surface; its sort is unchecked against measurements", "r²SCAN": 21.1, "HSE06": 21.1, "PBEsol": 20.74}], "agreement": {"margin": 0.1, "all methods": {"on_each_member's_sign": {"agree": 3, "disagree": 0}, "on_each_pair's_order": {"agree": 3, "disagree": 0}}, "HSE06 against r²SCAN": {"on_each_member's_sign": {"agree": 3, "disagree": 0}, "on_each_pair's_order": {"agree": 3, "disagree": 0}, "mean_difference": 0.0167, "mean_absolute_difference_as_percent_of_the_mean_size": 0.1, "mean_absolute_difference_in_changes_between_members_as_percent_of_their_mean_size": 5.2}, "PBEsol against r²SCAN": {"on_each_member's_sign": {"agree": 3, "disagree": 0}, "on_each_pair's_order": {"agree": 3, "disagree": 0}, "mean_difference": -0.337, "mean_absolute_difference_as_percent_of_the_mean_size": 1.6, "mean_absolute_difference_in_changes_between_members_as_percent_of_their_mean_size": 6.9}}}, {"quantity": "shift from free Hf(OiPr)4's Hf bonded to 4 O, in eV", "methods_and_checks": ["Plane-wave PAW DFT in VASP 6.6.1, as the difference of total energies with and without a core hole, corrected on a surface for the hole's periodic images. Each functional takes the same structure, which r²SCAN+rVV10 in our DFT code relaxed, mostly from a learned potential's proposal. Each element's binding energies are tied to one measured line, so the functionals' agreement on their size shows little, and it's their changes between members that test them. The runs have a frozen core, and on our test molecules r²SCAN's 2p shifts of Al, Si, P and S were on average 6 to 7% larger than all-electron PySCF's, by up to 0.6 eV, and some metals' were off by as large a share or more. A small shift whose initial- and final-state parts nearly cancel can be off by a larger one. A member with unlike atoms of an element gives the sort that its note names. Unless the quantity names an element, that atom can be of another element from one member to the next, as the one that binds comes first. Outside metals each face has its own zero, its vacuum level, so a change of binding energy between faces includes that of their potentials, and spectra wouldn't show it as it stands. Members can differ in their site and coverage, and their own records have the known errors."], "members": [{"member": "hydroxylated α-Al₂O₃(0001), with 15.3 bridging OH per nm²", "note": "4f7/2 of Hf in Hf(OiPr)4, bonded to 4 O, and to O of the surface; counted from free Hf(OiPr)4's Hf bonded to 4 O; its sort is unchecked against measurements", "r²SCAN": -0.48, "HSE06": -0.48, "PBEsol": -0.49}, {"member": "α-cristobalite SiO₂(101) with 4.9 single silanols per nm²", "note": "4f7/2 of Hf in Hf(OiPr)4, bonded to 4 O, and to O of the surface; counted from free Hf(OiPr)4's Hf bonded to 4 O; its sort is unchecked against measurements", "r²SCAN": 0.1, "HSE06": 0.11, "PBEsol": 0.08}, {"member": "hydroxylated monoclinic HfO₂(-111), with 2.3 terminal OH and 2.3 bridging OH per nm²", "note": "4f7/2 of Hf in Hf(OiPr)4, bonded to 4 O, and to 2 O of the surface; counted from free Hf(OiPr)4's Hf bonded to 4 O; its sort is unchecked against measurements", "r²SCAN": -0.11, "HSE06": -0.13, "PBEsol": -0.16}], "agreement": {"margin": 0.1, "all methods": {"on_each_member's_sign": {"agree": 2, "disagree": 0, "too_close_to_tell": 1}, "on_each_pair's_order": {"agree": 3, "disagree": 0}}, "HSE06 against r²SCAN": {"on_each_member's_sign": {"agree": 2, "disagree": 0, "too_close_to_tell": 1}, "on_each_pair's_order": {"agree": 3, "disagree": 0}, "mean_difference": -0.00333, "mean_absolute_difference_as_percent_of_the_mean_size": 4.3, "mean_absolute_difference_in_changes_between_members_as_percent_of_their_mean_size": 5.2}, "PBEsol against r²SCAN": {"on_each_member's_sign": {"agree": 2, "disagree": 0, "too_close_to_tell": 1}, "on_each_pair's_order": {"agree": 3, "disagree": 0}, "mean_difference": -0.0267, "mean_absolute_difference_as_percent_of_the_mean_size": 11.6, "mean_absolute_difference_in_changes_between_members_as_percent_of_their_mean_size": 6.9}}}, {"quantity": "O 1s binding energy from the clean face's vacuum level, in eV", "methods_and_checks": ["Plane-wave PAW DFT in VASP 6.6.1, as the difference of total energies with and without a core hole, corrected on a surface for the hole's periodic images. Each functional takes the same structure, which r²SCAN+rVV10 in our DFT code relaxed, mostly from a learned potential's proposal. Each element's binding energies are tied to one measured line, so the functionals' agreement on their size shows little, and it's their changes between members that test them. The runs have a frozen core, and on our test molecules r²SCAN's 2p shifts of Al, Si, P and S were on average 6 to 7% larger than all-electron PySCF's, by up to 0.6 eV, and some metals' were off by as large a share or more. A small shift whose initial- and final-state parts nearly cancel can be off by a larger one. A member with unlike atoms of an element gives the sort that its note names. Unless the quantity names an element, that atom can be of another element from one member to the next, as the one that binds comes first. Outside metals each face has its own zero, its vacuum level, so a change of binding energy between faces includes that of their potentials, and spectra wouldn't show it as it stands. Members can differ in their site and coverage, and their own records have the known errors."], "members": [{"member": "hydroxylated α-Al₂O₃(0001), with 15.3 bridging OH per nm²", "note": "1s of O in Hf(OiPr)4, bonded to C and Hf; its sort is unchecked against measurements", "r²SCAN": 535.65, "HSE06": 535.57, "PBEsol": 535.8}, {"member": "α-cristobalite SiO₂(101) with 4.9 single silanols per nm²", "note": "1s of O in Hf(OiPr)4, bonded to C and Hf; its sort is unchecked against measurements", "r²SCAN": 536.21, "HSE06": 536.17, "PBEsol": 536.32}, {"member": "hydroxylated monoclinic HfO₂(-111), with 2.3 terminal OH and 2.3 bridging OH per nm²", "note": "1s of O in Hf(OiPr)4, bonded to C and Hf, and to Hf of the surface; its sort is unchecked against measurements", "r²SCAN": 536.25, "HSE06": 536.24, "PBEsol": 536.35}], "agreement": {"margin": 0.1, "all methods": {"on_each_member's_sign": {"agree": 3, "disagree": 0}, "on_each_pair's_order": {"agree": 2, "disagree": 0, "too_close_to_tell": 1}}, "HSE06 against r²SCAN": {"on_each_member's_sign": {"agree": 3, "disagree": 0}, "on_each_pair's_order": {"agree": 2, "disagree": 0, "too_close_to_tell": 1}, "mean_difference": -0.0433, "mean_absolute_difference_as_percent_of_the_mean_size": 0.0, "mean_absolute_difference_in_changes_between_members_as_percent_of_their_mean_size": 11.7}, "PBEsol against r²SCAN": {"on_each_member's_sign": {"agree": 3, "disagree": 0}, "on_each_pair's_order": {"agree": 2, "disagree": 0, "too_close_to_tell": 1}, "mean_difference": 0.12, "mean_absolute_difference_as_percent_of_the_mean_size": 0.0, "mean_absolute_difference_in_changes_between_members_as_percent_of_their_mean_size": 8.3}}}, {"quantity": "shift from free Hf(OiPr)4's O bonded to C and Hf, in eV", "methods_and_checks": ["Plane-wave PAW DFT in VASP 6.6.1, as the difference of total energies with and without a core hole, corrected on a surface for the hole's periodic images. Each functional takes the same structure, which r²SCAN+rVV10 in our DFT code relaxed, mostly from a learned potential's proposal. Each element's binding energies are tied to one measured line, so the functionals' agreement on their size shows little, and it's their changes between members that test them. The runs have a frozen core, and on our test molecules r²SCAN's 2p shifts of Al, Si, P and S were on average 6 to 7% larger than all-electron PySCF's, by up to 0.6 eV, and some metals' were off by as large a share or more. A small shift whose initial- and final-state parts nearly cancel can be off by a larger one. A member with unlike atoms of an element gives the sort that its note names. Unless the quantity names an element, that atom can be of another element from one member to the next, as the one that binds comes first. Outside metals each face has its own zero, its vacuum level, so a change of binding energy between faces includes that of their potentials, and spectra wouldn't show it as it stands. Members can differ in their site and coverage, and their own records have the known errors."], "members": [{"member": "hydroxylated α-Al₂O₃(0001), with 15.3 bridging OH per nm²", "note": "1s of O in Hf(OiPr)4, bonded to C and Hf; counted from free Hf(OiPr)4's O bonded to C and Hf; its sort is unchecked against measurements", "r²SCAN": -0.76, "HSE06": -0.81, "PBEsol": -0.72}, {"member": "α-cristobalite SiO₂(101) with 4.9 single silanols per nm²", "note": "1s of O in Hf(OiPr)4, bonded to C and Hf; counted from free Hf(OiPr)4's O bonded to C and Hf; its sort is unchecked against measurements", "r²SCAN": -0.2, "HSE06": -0.21, "PBEsol": -0.2}, {"member": "hydroxylated monoclinic HfO₂(-111), with 2.3 terminal OH and 2.3 bridging OH per nm²", "note": "1s of O in Hf(OiPr)4, bonded to C and Hf, and to Hf of the surface; counted from free Hf(OiPr)4's O bonded to C and Hf; its sort is unchecked against measurements", "r²SCAN": -0.16, "HSE06": -0.15, "PBEsol": -0.18}], "agreement": {"margin": 0.1, "all methods": {"on_each_member's_sign": {"agree": 3, "disagree": 0}, "on_each_pair's_order": {"agree": 2, "disagree": 0, "too_close_to_tell": 1}}, "HSE06 against r²SCAN": {"on_each_member's_sign": {"agree": 3, "disagree": 0}, "on_each_pair's_order": {"agree": 2, "disagree": 0, "too_close_to_tell": 1}, "mean_difference": -0.0167, "mean_absolute_difference_as_percent_of_the_mean_size": 6.3, "mean_absolute_difference_in_changes_between_members_as_percent_of_their_mean_size": 10.0}, "PBEsol against r²SCAN": {"on_each_member's_sign": {"agree": 3, "disagree": 0}, "on_each_pair's_order": {"agree": 2, "disagree": 0, "too_close_to_tell": 1}, "mean_difference": 0.00667, "mean_absolute_difference_as_percent_of_the_mean_size": 5.4, "mean_absolute_difference_in_changes_between_members_as_percent_of_their_mean_size": 10.0}}}, {"quantity": "C 1s binding energy from the clean face's vacuum level, in eV", "methods_and_checks": ["Plane-wave PAW DFT in VASP 6.6.1, as the difference of total energies with and without a core hole, corrected on a surface for the hole's periodic images. Each functional takes the same structure, which r²SCAN+rVV10 in our DFT code relaxed, mostly from a learned potential's proposal. Each element's binding energies are tied to one measured line, so the functionals' agreement on their size shows little, and it's their changes between members that test them. The runs have a frozen core, and on our test molecules r²SCAN's 2p shifts of Al, Si, P and S were on average 6 to 7% larger than all-electron PySCF's, by up to 0.6 eV, and some metals' were off by as large a share or more. A small shift whose initial- and final-state parts nearly cancel can be off by a larger one. A member with unlike atoms of an element gives the sort that its note names. Unless the quantity names an element, that atom can be of another element from one member to the next, as the one that binds comes first. Outside metals each face has its own zero, its vacuum level, so a change of binding energy between faces includes that of their potentials, and spectra wouldn't show it as it stands. Members can differ in their site and coverage, and their own records have the known errors."], "members": [{"member": "hydroxylated α-Al₂O₃(0001), with 15.3 bridging OH per nm²", "note": "1s of C in Hf(OiPr)4, bonded to H, O and 2 C; its sort is unchecked against measurements", "r²SCAN": 290.85, "HSE06": 290.9, "PBEsol": 290.87}, {"member": "α-cristobalite SiO₂(101) with 4.9 single silanols per nm²", "note": "1s of C in Hf(OiPr)4, bonded to H, O and 2 C; its sort is unchecked against measurements", "r²SCAN": 291.61, "HSE06": 291.67, "PBEsol": 291.64}, {"member": "hydroxylated monoclinic HfO₂(-111), with 2.3 terminal OH and 2.3 bridging OH per nm²", "note": "1s of C in Hf(OiPr)4, bonded to H, O and 2 C; its sort is unchecked against measurements", "r²SCAN": 291.43, "HSE06": 291.47, "PBEsol": 291.46}], "agreement": {"margin": 0.1, "all methods": {"on_each_member's_sign": {"agree": 3, "disagree": 0}, "on_each_pair's_order": {"agree": 3, "disagree": 0}}, "HSE06 against r²SCAN": {"on_each_member's_sign": {"agree": 3, "disagree": 0}, "on_each_pair's_order": {"agree": 3, "disagree": 0}, "mean_difference": 0.05, "mean_absolute_difference_as_percent_of_the_mean_size": 0.0, "mean_absolute_difference_in_changes_between_members_as_percent_of_their_mean_size": 2.6}, "PBEsol against r²SCAN": {"on_each_member's_sign": {"agree": 3, "disagree": 0}, "on_each_pair's_order": {"agree": 3, "disagree": 0}, "mean_difference": 0.0267, "mean_absolute_difference_as_percent_of_the_mean_size": 0.0, "mean_absolute_difference_in_changes_between_members_as_percent_of_their_mean_size": 1.3}}}, {"quantity": "shift from free Hf(OiPr)4's C bonded to H, O and 2 C, in eV", "methods_and_checks": ["Plane-wave PAW DFT in VASP 6.6.1, as the difference of total energies with and without a core hole, corrected on a surface for the hole's periodic images. Each functional takes the same structure, which r²SCAN+rVV10 in our DFT code relaxed, mostly from a learned potential's proposal. Each element's binding energies are tied to one measured line, so the functionals' agreement on their size shows little, and it's their changes between members that test them. The runs have a frozen core, and on our test molecules r²SCAN's 2p shifts of Al, Si, P and S were on average 6 to 7% larger than all-electron PySCF's, by up to 0.6 eV, and some metals' were off by as large a share or more. A small shift whose initial- and final-state parts nearly cancel can be off by a larger one. A member with unlike atoms of an element gives the sort that its note names. Unless the quantity names an element, that atom can be of another element from one member to the next, as the one that binds comes first. Outside metals each face has its own zero, its vacuum level, so a change of binding energy between faces includes that of their potentials, and spectra wouldn't show it as it stands. Members can differ in their site and coverage, and their own records have the known errors."], "members": [{"member": "hydroxylated α-Al₂O₃(0001), with 15.3 bridging OH per nm²", "note": "1s of C in Hf(OiPr)4, bonded to H, O and 2 C; counted from free Hf(OiPr)4's C bonded to H, O and 2 C; its sort is unchecked against measurements", "r²SCAN": -0.93, "HSE06": -0.94, "PBEsol": -0.95}, {"member": "α-cristobalite SiO₂(101) with 4.9 single silanols per nm²", "note": "1s of C in Hf(OiPr)4, bonded to H, O and 2 C; counted from free Hf(OiPr)4's C bonded to H, O and 2 C; its sort is unchecked against measurements", "r²SCAN": -0.16, "HSE06": -0.17, "PBEsol": -0.18}, {"member": "hydroxylated monoclinic HfO₂(-111), with 2.3 terminal OH and 2.3 bridging OH per nm²", "note": "1s of C in Hf(OiPr)4, bonded to H, O and 2 C; counted from free Hf(OiPr)4's C bonded to H, O and 2 C; its sort is unchecked against measurements", "r²SCAN": -0.35, "HSE06": -0.37, "PBEsol": -0.36}], "agreement": {"margin": 0.1, "all methods": {"on_each_member's_sign": {"agree": 3, "disagree": 0}, "on_each_pair's_order": {"agree": 3, "disagree": 0}}, "HSE06 against r²SCAN": {"on_each_member's_sign": {"agree": 3, "disagree": 0}, "on_each_pair's_order": {"agree": 3, "disagree": 0}, "mean_difference": -0.0133, "mean_absolute_difference_as_percent_of_the_mean_size": 2.8, "mean_absolute_difference_in_changes_between_members_as_percent_of_their_mean_size": 1.3}, "PBEsol against r²SCAN": {"on_each_member's_sign": {"agree": 3, "disagree": 0}, "on_each_pair's_order": {"agree": 3, "disagree": 0}, "mean_difference": -0.0167, "mean_absolute_difference_as_percent_of_the_mean_size": 3.5, "mean_absolute_difference_in_changes_between_members_as_percent_of_their_mean_size": 1.3}}}, {"quantity": "shift from free Hf(OiPr)4's C bonded to 3 H and C, in eV", "methods_and_checks": ["Plane-wave PAW DFT in VASP 6.6.1, as the difference of total energies with and without a core hole, corrected on a surface for the hole's periodic images. Each functional takes the same structure, which r²SCAN+rVV10 in our DFT code relaxed, mostly from a learned potential's proposal. Each element's binding energies are tied to one measured line, so the functionals' agreement on their size shows little, and it's their changes between members that test them. The runs have a frozen core, and on our test molecules r²SCAN's 2p shifts of Al, Si, P and S were on average 6 to 7% larger than all-electron PySCF's, by up to 0.6 eV, and some metals' were off by as large a share or more. A small shift whose initial- and final-state parts nearly cancel can be off by a larger one. A member with unlike atoms of an element gives the sort that its note names. Unless the quantity names an element, that atom can be of another element from one member to the next, as the one that binds comes first. Outside metals each face has its own zero, its vacuum level, so a change of binding energy between faces includes that of their potentials, and spectra wouldn't show it as it stands. Members can differ in their site and coverage, and their own records have the known errors."], "members": [{"member": "hydroxylated α-Al₂O₃(0001), with 15.3 bridging OH per nm²", "note": "1s of C in Hf(OiPr)4, bonded to 3 H and C; counted from free Hf(OiPr)4's C bonded to 3 H and C; its sort is unchecked against measurements", "r²SCAN": -0.84, "HSE06": -0.86, "PBEsol": -0.87}, {"member": "α-cristobalite SiO₂(101) with 4.9 single silanols per nm²", "note": "1s of C in Hf(OiPr)4, bonded to 3 H and C; counted from free Hf(OiPr)4's C bonded to 3 H and C; its sort is unchecked against measurements", "r²SCAN": -0.21, "HSE06": -0.21, "PBEsol": -0.23}, {"member": "hydroxylated monoclinic HfO₂(-111), with 2.3 terminal OH and 2.3 bridging OH per nm²", "note": "1s of C in Hf(OiPr)4, bonded to 3 H and C; counted from free Hf(OiPr)4's C bonded to 3 H and C; its sort is unchecked against measurements", "r²SCAN": -0.65, "HSE06": -0.66, "PBEsol": -0.7}], "agreement": {"margin": 0.1, "all methods": {"on_each_member's_sign": {"agree": 3, "disagree": 0}, "on_each_pair's_order": {"agree": 3, "disagree": 0}}, "HSE06 against r²SCAN": {"on_each_member's_sign": {"agree": 3, "disagree": 0}, "on_each_pair's_order": {"agree": 3, "disagree": 0}, "mean_difference": -0.01, "mean_absolute_difference_as_percent_of_the_mean_size": 1.8, "mean_absolute_difference_in_changes_between_members_as_percent_of_their_mean_size": 3.2}, "PBEsol against r²SCAN": {"on_each_member's_sign": {"agree": 3, "disagree": 0}, "on_each_pair's_order": {"agree": 3, "disagree": 0}, "mean_difference": -0.0333, "mean_absolute_difference_as_percent_of_the_mean_size": 5.9, "mean_absolute_difference_in_changes_between_members_as_percent_of_their_mean_size": 4.8}}}, {"quantity": "shift from the substrate's own line, of a surface atom that the species has changed, in eV", "methods_and_checks": ["Plane-wave PAW DFT in VASP 6.6.1, as the difference of total energies with and without a core hole, corrected on a surface for the hole's periodic images. Each functional takes the same structure, which r²SCAN+rVV10 in our DFT code relaxed, mostly from a learned potential's proposal. Each element's binding energies are tied to one measured line, so the functionals' agreement on their size shows little, and it's their changes between members that test them. The runs have a frozen core, and on our test molecules r²SCAN's 2p shifts of Al, Si, P and S were on average 6 to 7% larger than all-electron PySCF's, by up to 0.6 eV, and some metals' were off by as large a share or more. A small shift whose initial- and final-state parts nearly cancel can be off by a larger one. A member with unlike atoms of an element gives the sort that its note names. Unless the quantity names an element, that atom can be of another element from one member to the next, as the one that binds comes first. Outside metals each face has its own zero, its vacuum level, so a change of binding energy between faces includes that of their potentials, and spectra wouldn't show it as it stands. Members can differ in their site and coverage, and their own records have the known errors."], "members": [{"member": "hydroxylated α-Al₂O₃(0001), with 15.3 bridging OH per nm²", "note": "1s of surface O bonded to H and 2 Al, and to Hf of the species; its sort is unchecked against measurements", "r²SCAN": 1.76, "HSE06": 1.81, "PBEsol": 1.62}, {"member": "α-cristobalite SiO₂(101) with 4.9 single silanols per nm²", "note": "1s of surface O bonded to H and Si, and to Hf of the species; its sort is unchecked against measurements", "r²SCAN": 0.86, "HSE06": 0.9, "PBEsol": 0.79}, {"member": "hydroxylated monoclinic HfO₂(-111), with 2.3 terminal OH and 2.3 bridging OH per nm²", "note": "4f7/2 of surface Hf bonded to 6 O, and to O of the species; its sort is unchecked against measurements", "r²SCAN": 0.03, "HSE06": 0.04, "PBEsol": 0.02}], "agreement": {"margin": 0.1, "all methods": {"on_each_member's_sign": {"agree": 2, "disagree": 0, "too_close_to_tell": 1}, "on_each_pair's_order": {"agree": 3, "disagree": 0}}, "HSE06 against r²SCAN": {"on_each_member's_sign": {"agree": 2, "disagree": 0, "too_close_to_tell": 1}, "on_each_pair's_order": {"agree": 3, "disagree": 0}, "mean_difference": 0.0333, "mean_absolute_difference_as_percent_of_the_mean_size": 3.8, "mean_absolute_difference_in_changes_between_members_as_percent_of_their_mean_size": 2.3}, "PBEsol against r²SCAN": {"on_each_member's_sign": {"agree": 2, "disagree": 0, "too_close_to_tell": 1}, "on_each_pair's_order": {"agree": 3, "disagree": 0}, "mean_difference": -0.0733, "mean_absolute_difference_as_percent_of_the_mean_size": 8.3, "mean_absolute_difference_in_changes_between_members_as_percent_of_their_mean_size": 7.5}}}]}